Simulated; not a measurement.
{"formula": "Rb2B4O7", "space_group": "P-1", "property": "spin–orbit splittings at the band edges", "method": {"name": "r²SCAN with spin–orbit coupling", "program": "dft", "known_error": "In our tests on 11 semiconductors with no atom heavier than tellurium, r²SCAN's split-off energies were typically 5% under the measured ones (in Carrier and Wei, arXiv:cond-mat/0403409), while its gaps are usually too narrow, and its spin splittings have had only one test against measurement (Sakano et al., arXiv:1205.3005)."}, "notes": ["The bands, and so the gap, were made self-consistent with spin–orbit coupling, with no atom moved.", "The crystal has an inversion, which with time reversal keeps every level twofold, so no band's spins are split.", "Coordinates of k are in the reciprocal axes of the conventional cell.", "The remaining notes are on the crystal's structure and ground state.", "The gap in r²SCAN is typically 20 to 30% too narrow, by our tests."], "structure": {"cell": {"a": 6.656, "b": 9.861, "c": 10.642, "alpha": 89.27, "beta": 76.62, "gamma": 78.69}, "sites": [["Rb", "2i", 0.1383, 0.124, 0.0501], ["Rb", "2i", 0.1682, 0.5201, 0.125], ["Rb", "2i", 0.259, 0.6205, 0.5079], ["Rb", "2i", 0.2624, 0.9906, 0.406], ["B", "2i", 0.0624, 0.1616, 0.7403], ["B", "2i", 0.1978, 0.2906, 0.5521], ["B", "2i", 0.2967, 0.9136, 0.7351], ["B", "2i", 0.3361, 0.3104, 0.7495], ["B", "2i", 0.3528, 0.793, 0.1474], ["B", "2i", 0.3709, 0.5588, 0.8025], ["B", "2i", 0.4052, 0.2919, 0.3202], ["B", "2i", 0.4318, 0.7743, 0.8987], ["O", "2i", 0.0328, 0.2346, 0.6203], ["O", "2i", 0.1401, 0.8441, 0.1687], ["O", "2i", 0.1644, 0.0165, 0.6902], ["O", "2i", 0.1865, 0.2268, 0.8054], ["O", "2i", 0.2101, 0.3064, 0.4218], ["O", "2i", 0.2756, 0.4471, 0.8214], ["O", "2i", 0.2973, 0.9017, 0.8632], ["O", "2i", 0.3152, 0.6579, 0.9004], ["O", "2i", 0.3375, 0.333, 0.6102], ["O", "2i", 0.3689, 0.2547, 0.1982], ["O", "2i", 0.43, 0.8191, 0.643], ["O", "2i", 0.4417, 0.7522, 0.2494], ["O", "2i", 0.4764, 0.7875, 0.0247], ["O", "2i", 0.4827, 0.4255, 0.3087]], "relaxed_in": "r²SCAN", "starting_structure": "a calculated one from the Materials Project"}, "values": {"r²SCAN_gap_without_the_coupling_eV": 5.28, "r²SCAN_gap_with_the_coupling_eV": 5.28, "valence_top_at": "near k = (0.42, 0.33, 0)", "conduction_bottom_at": "Γ", "valence_spin_splitting_meV": 0, "valence_spin_splitting_coefficient_α_eV_Å": 0, "conduction_spin_splitting_meV": 0, "conduction_spin_splitting_coefficient_α_eV_Å": 0}, "ground_state": {"method": "r²SCAN", "program": "dft", "energy_above_hull_meV_per_atom": 0, "magnetic_order": "none"}, "notes_on_the_results": {"notes": ["Without the coupling, neither edge is a threefold level that lies clear of the other bands, so no split-off energy is given."]}, "run_times": {"this_property": ["r²SCAN+SOC single point with band energies (52 atoms, 18 k-points, with a search for the band edges over many further k-points): 48 s on 16 vCPUs (AMD EPYC)."]}}